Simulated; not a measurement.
{"formula": "Cr9CoB6", "space_group": "I4/m", "property": "orbital make-up of the electronic states", "method": {"name": "r²SCAN, with Löwdin's projections of the states", "program": "our DFT code", "known_error": "In our tests on 61 crystals, our DFT code and VASP agreed within 0.05 eV on a centre and 1 point on a share nine times in ten, but another choice of orbitals often changes a share by 10 to 60% of itself, and typically moves a centre by 0.1 eV, or by 0.3 for an early metal's d and 0.7 for a metal's p."}, "notes": ["Our DFT code projects the states on free atoms' orbitals, made orthogonal by Löwdin's method, and our own script averages over energy, so counts and shares are approximate.", "A shell's centre is the mean energy of the middle 80% of its filled states, over all its element's atoms, and its marks are the means around their 10% and 90% points. Its count includes its share of the bonds, so a formally empty shell has one too.", "Energies are from the Fermi level, and states are counted down to −12 eV, or −17 for Cr 3d and B 2p. A shell may have gaps between its marks, so its centre is a mean and needn't be a level. Weight in a distant band can pull a mark far out, and the centre too.", "Densities of states are of both spins, and are converged to about 5%, except beside narrow peaks and in dips. Those at the Fermi level are averaged over about 0.1 eV, so beside a steep edge they take in its tail.", "The rest of the states lies in shells that aren't named, such as most elements' outer s, or in no orbital, as between the atoms. Most metals' empty p shells aren't projected on, so their neighbours' counts and shares take in part of that weight.", "The remaining notes are on the crystal's structure and ground state.", "r²SCAN puts the magnetic metals Cr, Fe and Co too low in energy beside many of their compounds, so one that has been made can seem unstable, most of all where that element is among its competing phases.", "r²SCAN can give a metal moments that are too large, or that the real one lacks, and can choose the wrong order."], "structure": {"cell": {"a": 5.395, "c": 10.052}, "sites": [["Cr", "2a", 0, 0, 0], ["Cr", "16i", 0.1708, 0.3254, 0.1469], ["Co", "2b", 0, 0, 0.5], ["B", "4e", 0, 0, 0.2471], ["B", "8h", 0.1205, 0.6151, 0]], "relaxed_in": "r²SCAN", "starting_structure": "a calculated one, made by putting other elements into a structure from the Materials Project or the Crystallography Open Database and relaxing it with the learned potential PET-OMat"}, "values": {"filled_shells": {"Cr 3d": {"electrons_per_atom": 5.1, "centre_eV": -2.77, "lower_mark_eV": -6.0, "upper_mark_eV": -0.7}, "Co 3d": {"electrons_per_atom": 7.7, "centre_eV": -3.29, "lower_mark_eV": -5.7, "upper_mark_eV": -1.2}, "B 2p": {"electrons_per_atom": 2.6, "centre_eV": -4.49, "lower_mark_eV": -7.8, "upper_mark_eV": -2.2}}, "states_at_the_fermi_level_per_eV_per_atom": 0.54, "mean_states_per_eV_per_atom_in_ranges_from_the_fermi_level": {"−1.5 to 0 eV": 0.47, "−0.3 to 0 eV": 0.48, "0 to 0.3 eV": 0.78, "0 to 1.5 eV": 0.99}, "shares_at_the_fermi_level_percent": {"Cr 3d": 87, "B 2p": 6, "Co 3d": 5, "the rest": 2}, "states_at_the_fermi_level_per_eV_per_atom_of_its_element": {"Cr 3d": 0.83, "Co 3d": 0.46, "B 2p": 0.084}}, "ground_state": {"method": "r²SCAN", "program": "our DFT code", "energy_above_hull_meV_per_atom": 44, "magnetic_order": "antiferromagnetic"}, "notes_on_the_results": {"notes": ["Within 1.5 eV of the Fermi level the density of states, per eV and atom and averaged over about 0.1 eV, is highest (1.16) at +0.80 eV. Within 1.5 eV of the Fermi level it is lowest (0.30) at −1.00 eV."]}, "run_times": {"this_property": ["Our DFT code, r²SCAN single point with density of states (32 atoms, 196 k-points, 1,008-point k-mesh for the density of states, spin-polarised): 2.3 min on 16 vCPUs (AMD EPYC)."]}}